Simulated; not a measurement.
{"material": "amorphous Si₅₅B₄₅ oxide", "nominal_atomic_percent": {"B": 16.22, "O": 63.96, "Si": 19.82}, "how_its_cells_were_made": "The learned potential PET-MAD-S 1.6 cooled 6 melts of about 99 atoms (starting temperature 4300 to 4500 K) at 120 K/ps, with its pressure corrected to DFT's, to 45% of their starting temperature, and then to 300 K in a few ps. VASP, in r²SCAN+rVV10 without spin, then relaxed each glass's atoms and volume at 0 K. Springs kept the hot anions from pairing. So fast a quench leaves more disorder than a real glass has, and the composition may really crystallise or unmix.", "cell": "Number 6 of 6. One cell's values scatter about the glass's.", "atoms_in_the_cell": {"B": 16, "O": 64, "Si": 20}, "structure": {"method": "A learned potential's quench, last relaxed in r²SCAN+rVV10 by our DFT code.", "cubic_cell_side_angstrom": 11.312, "positions_angstrom": {"B": [[7.19, 0.59, 0.16], [2.33, 8.02, 6.62], [0.75, 8.02, 4.8], [9.85, 9.45, 1.36], [1.32, 4.4, 2.26], [8.53, 4.62, 0.85], [2.78, 3.21, 8.32], [4.75, 0.08, 10.66], [7.2, 3.39, 7.01], [0.93, 9.38, 0.59], [4.8, 5.24, 4.38], [2.96, 0.79, 9.05], [7.45, 2.64, 1.76], [5.46, 3.1, 3.18], [9.17, 4.34, 8.26], [5.96, 7.8, 10.29]], "O": [[0.52, 3.92, 3.26], [3.94, 10.79, 0.25], [9.26, 1.08, 6.25], [11.3, 2.35, 5.36], [3.6, 5.82, 4.62], [8.45, 0.11, 11.13], [1.76, 3.95, 8.81], [8.54, 4.99, 9.28], [10.6, 10.85, 9.27], [6.9, 2.06, 6.86], [6.84, 6.93, 9.69], [1.64, 4.33, 5.58], [10.01, 9.47, 6.85], [3.25, 8.58, 7.47], [4.22, 0.65, 9.53], [2.48, 6.96, 9.36], [7.19, 7.58, 2.71], [10.54, 4.27, 8.28], [1.56, 8.7, 5.72], [7.03, 1.5, 1.16], [8.85, 9.33, 9.3], [6.25, 4.37, 6.93], [0.02, 1.96, 9.3], [2.22, 6.64, 6.7], [4.62, 2.23, 2.55], [0.13, 6.54, 10.58], [3.93, 3.75, 7.91], [1.58, 10.16, 1.49], [10.07, 10.18, 2.47], [8.55, 3.34, 1.34], [4.91, 8.41, 3.59], [3.82, 10.68, 2.84], [1.1, 6.73, 4.42], [10.88, 9.22, 0.49], [6.35, 9.98, 2.02], [0.18, 8.34, 8.81], [6.2, 8.19, 0.25], [4.87, 3.9, 4.12], [0.43, 0.49, 7.11], [5.92, 6.0, 4.35], [8.27, 0.68, 8.66], [2.47, 1.24, 1.58], [2.33, 2.22, 4.06], [1.88, 11.28, 9.32], [8.6, 10.02, 4.5], [7.22, 10.71, 6.68], [2.63, 1.84, 8.24], [6.77, 3.17, 2.84], [0.01, 3.96, 10.83], [5.98, 10.65, 4.47], [7.35, 5.07, 0.28], [10.96, 8.56, 4.25], [8.64, 8.91, 1.01], [4.83, 8.22, 9.64], [8.52, 3.72, 7.26], [5.89, 4.53, 9.49], [10.99, 11.19, 4.64], [2.55, 3.83, 2.01], [1.68, 8.69, 11.0], [0.9, 5.44, 1.49], [6.85, 8.31, 5.32], [4.65, 6.29, 7.9], [9.62, 5.42, 0.85], [6.11, 0.12, 10.77]], "Si": [[10.14, 9.95, 4.07], [10.8, 0.9, 5.86], [2.95, 11.01, 1.51], [5.22, 9.98, 3.21], [0.48, 0.56, 8.7], [2.14, 5.83, 5.3], [0.26, 3.56, 9.3], [7.91, 0.8, 7.08], [3.81, 7.5, 8.59], [6.22, 7.54, 4.03], [8.91, 10.92, 9.66], [7.16, 5.39, 10.02], [3.0, 2.38, 2.59], [11.13, 5.36, 0.3], [10.23, 9.23, 8.35], [1.12, 7.62, 9.93], [7.2, 9.91, 5.28], [1.11, 3.16, 4.58], [5.16, 4.77, 8.06], [7.13, 8.65, 1.49]]}}, "density": {"method": "The volume that VASP's r²SCAN+rVV10 gave after the learned potential's quench.", "known_error": "It was 4% from the measured density (root mean square) in 45 oxide glasses and dense films.", "g_per_cm3": 2.02}, "thermal_conductivity": {"method": "Calculated by the harmonic theory of Allen and Feldman, in r²SCAN+rVV10 without spin, by our plane-wave PAW DFT code. That relaxed the cell's atoms again at its volume, to 0.003 eV/Å, and found its force constants by perturbation theory, at 500 eV and Γ. They were interpolated to 4×4×4 wavevectors, with the long-ranged forces of the Born charges. A mode's diffusivity sums its couplings to the others by the heat flux, and we gave that sum's delta function a Gaussian's standard deviation of 1.7 meV, which is four spacings of the lower half of the modes. The modes have Bose–Einstein statistics, and the structure is frozen at every temperature. Anharmonicity, the long free paths of sound waves, any electrons' heat and a film's interfaces are left out.", "known_error": "It usually reads low, and it failed its check on films. For about 55 bulk oxide glasses at room temperature, it gave a median 0.8 of the measured value, and 0.65 to 1.1 for eight in ten. About a quarter of those were measured as diffusivities, which we multiplied by our own heat capacities. For 19 oxide and nitride films the median was 0.8 too, but that range was 0.5 to 1.6, and it predicted the changes between one laboratory's films no better than assuming none. In–Zn and In–Ga–Zn oxides read 0.45 to 0.75, and no oxide of Hf or Zr could be checked. Other temperatures are nearly unchecked, and the cold values can be much lower still, as Si₃N₄'s was at 100 K.", "at_300_k_w_per_m_k": 0.684, "along_x_y_and_z_at_300_k_w_per_m_k": [0.841, 0.645, 0.568], "by_temperature_w_per_m_k": {"100 K": 0.336, "150 K": 0.463, "200 K": 0.556, "250 K": 0.628, "300 K": 0.684, "400 K": 0.768, "500 K": 0.825, "600 K": 0.866}}, "dielectric_response": {"method": "Perturbation theory in r²SCAN+rVV10 by our DFT code, on a shifted 2×2×2 mesh, with the ions' part from the harmonic modes at Γ. One soft mode can dominate that part in a cell.", "known_error": "These weren't themselves checked against measurements. In 356 oxide cells both constants were a median 2% above those of a method in VASP, whose static constant erred by about 25% against measured oxides. That one was 1.6 to 1.8 times too high for five of nine films with much La or Zr, and only 0.4 to 0.6 of the four highest measured constants, those of Nb₂O₅, SrTa₂O₆, LaLuO₃ and a bismuth borate.", "electronic_dielectric_constant": 2.11, "static_dielectric_constant": 3.61, "mean_born_charges_e": {"B": 2.25, "O": -1.55, "Si": 3.17}}, "run_times": ["r²SCAN+rVV10 relaxation, perturbation theory with a field and Allen–Feldman sums in our DFT code (100 atoms): 410 s on 16 vCPUs (AMD EPYC)."]}